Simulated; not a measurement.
{"film": "amorphous In–Ga–Zn oxide (In:Ga:Zn = 5:1:6)", "defect": "an oxygen vacancy", "method": "Plane-wave PAW DFT in VASP 6.6.1, with the potentials In_d, Ga_d_GW, Zn, O and H, at 450 eV, in a periodic amorphous cell of about 72 metal atoms, made self-consistent at the one k-point (¼, ¼, ¼). Each run begins with a rough one in PBEsol, which in a charged cell gives a BRMIX warning, as it starts from neutral atoms. Every run is a single point at a structure that r²SCAN relaxed in our DFT code, in a cell that a learned potential had quenched. A defect's structure is a minimum from a search about one site. It needn't be the lowest there, nor its charge the stable one. The cell has one defect for about 100 O, and a uniform background cancels any charge. Its O are matched to the perfect film's by the least movement, which also names any vacant site, and a distance from the defect is from the nearest of that site and its H. The O K edge is the absorption of X-rays by one O's 1s electron, in the dipole approximation, as the mean of three polarisations. The cell is made self-consistent, without spin, with a whole 1s electron or half of one taken from that O and from the cell, in the meta-GGA r²SCAN or LAK. With that density held, the empty levels are found at four special k-points. A line's energy is its level, plus the cost in total energy of the whole hole in the same functional, plus one constant for each method, which puts crystalline ZnO's highest peak at 537.6 eV, the median of seven published spectra, which span 1.1 eV. Lines are Gaussians, 1 eV wide at half height, and there are no vibrations or excitations of a second electron. Everything is for 528 to 548 eV. The edge is where the cross-section first reaches 0.25 Mb, the mean energy is weighted by it, and a peak is a maximum that stands out by 3% of the highest. An initial-state shift is the depth of r²SCAN's 1s level with no hole, less the mean in the perfect cell. For that, the levels of the half of the atoms that lie furthest from the defect are aligned with the perfect cell's. The O is the hydroxyl's, or at a vacancy the one within 4 Å whose level the vacancy changes most, up or down. It's compared with the O at the same site of the perfect film. A film's spectrum would be the mean over all its O. In, Ga and Zn count as bonded to O within 2.65, 2.35 and 2.5 Å, and to H within 2.45, 2.2 and 2.25, and H to O within 1.3.", "film's_making": "The film is modelled by 7 cubic, periodic and stoichiometric cells of 162 atoms, with no surface and no hydrogen of their own. A learned potential cooled each from a melt, at 10 K/ps from 1,900 to 700 K, at no pressure. 1 more of this film's cells was dropped for beginning to crystallise. r²SCAN relaxed the cells to zero pressure, though a cube keeps a shear stress of about 1 GPa, and aged them: it put a vacancy (neutral, and +2) or a proton at each O, or a hydride beside each metal atom, relaxed, undid that and relaxed again, and kept any form that was over 0.04 eV lower with no O–O or metal–metal bond. A wider search can still find lower ones. A sputtered or ALD film isn't made so, and its structure may differ.", "known_errors": "At three sites in r²SCAN with a whole hole, a 3×3×3 mesh in place of the four k-points changed the cross-section by 1% on average, and moved the edge and peaks by at most 0.1 eV, though a faint peak can come or go. No larger cell was tried, and no second code has repeated a spectrum.", "lab_check": "Six measured peaks of crystalline β-Ga₂O₃, In₂O₃ and Mg(OH)₂ were compared with our nearest ones. On the scale that we had fixed beforehand, from the highest peaks of ZnO and MgO, r²SCAN's with a whole hole were 1.0 eV off on average, or 30% of the peaks' spacing, which misses our bar of 15%. That matched different peaks of MgO, so after seeing the spectra we set the scale here on ZnO alone. On it the miss is 0.5 eV (15%) with a whole hole in either functional, which is no fresh test. Half a hole does as well on the oxides, but gives no separate first peak in the hydroxide. The heights weren't checked, and we found no measured spectrum of a film like these or of a defect.", "series": "O K edges: oxygen vacancies in amorphous In–Ga–Zn oxide (In:Ga:Zn = 5:1:6)", "cell": {"name": "cell 7, site 139", "atoms_with_no_defect": "In30 Ga6 Zn36 O90", "side_Å": 12.73, "film's_density_g/cm³": 6.14}, "charge": "0", "metals_about_the_vacant_site_in_the_perfect_film": "InGaZn2", "atoms_within_4_Å_of_the_defect_or_described_below,_by_their_numbers_in_this_cell,_xyz_in_Å": "the vacant site: 0.00 0.00 0.00; Ga 30: -0.46 -0.62 -1.18; Zn 54: -0.93 0.03 1.34; Zn 58: 1.37 0.84 0.42; O 139: 1.87 -0.50 1.78; O 99: 0.66 -0.12 -2.55; In 24: 1.18 -2.26 0.73; O 130: -0.02 -2.50 -1.07; O 154: -0.57 -1.99 1.99; O 143: -2.18 -0.43 -1.87; O 138: -2.87 -0.32 1.10; O 145: 2.97 0.72 -0.69; O 131: 1.27 2.57 1.27; O 86: -0.38 0.65 3.16; Zn 60: 0.07 1.88 -2.74; Zn 50: -3.37 -1.26 -0.55; O 90: 2.67 -2.41 -0.69; Zn 41: 0.71 -1.00 3.48; In 25: 2.85 -0.76 -2.23; O 129: -1.70 2.68 -2.17; O 118: 1.46 2.99 -1.95; In 23: -2.34 3.19 -0.18; O 78: -2.47 2.51 1.89", "about_this_form": ["The perfect film here is a lower form of the cell, to which the search for this defect led."], "O": "atom 143", "is": "the most changed O within 4 Å", "neighbours_(and_how_many_O_each_metal_has)": "Ga at 1.86 Å (3 O), Zn at 1.96 Å (4 O), Zn at 2.02 Å (5 O), Zn at 2.03 Å (5 O)", "from_the_defect_Å": 2.9, "in_the_perfect_film": "Ga at 1.82 Å (4 O), Zn at 1.97 Å (4 O), Zn at 2.02 Å (5 O), Zn at 2.03 Å (5 O)", "moved_from_there_Å": 0.13, "initial-state_shift_in_r²SCAN_eV": 0.43, "of_which_the_change_from_the_perfect_film_eV": -0.15, "absorption_in_the_perfect_film": {"cross-section_in_Mb_at_every_0.5_eV_from_528_eV": {"r²SCAN, whole hole": "0.00 0.00 0.00 0.00 0.00 0.00 0.01 0.03 0.08 0.18 0.30 0.45 0.56 0.71 1.05 1.34 1.40 1.38 1.19 1.00 0.92 0.85 0.71 0.61 0.54 0.46 0.40 0.38 0.36 0.37 0.39 0.37 0.32 0.27 0.23 0.21 0.23 0.28 0.30 0.31 0.32", "r²SCAN, half a hole": "0.00 0.00 0.00 0.00 0.00 0.01 0.02 0.05 0.10 0.17 0.27 0.36 0.45 0.59 0.83 1.05 1.30 1.50 1.49 1.34 1.22 1.14 1.04 0.94 0.77 0.64 0.57 0.50 0.48 0.52 0.52 0.47 0.38 0.30 0.26 0.26 0.30 0.34 0.34 0.34 0.39", "LAK, whole hole": "0.00 0.00 0.00 0.00 0.00 0.00 0.01 0.03 0.09 0.19 0.31 0.44 0.54 0.70 1.02 1.31 1.41 1.36 1.12 0.95 0.89 0.81 0.67 0.58 0.53 0.45 0.39 0.36 0.35 0.36 0.38 0.35 0.31 0.26 0.22 0.20 0.22 0.27 0.30 0.30 0.31"}, "peaks_in_eV_(and_Mb)": {"r²SCAN, whole hole": "536.2 (1.40)", "r²SCAN, half a hole": "536.7 (1.52)", "LAK, whole hole": "536.1 (1.42)"}, "edge_eV": {"r²SCAN, whole hole": 532.82, "r²SCAN, half a hole": 532.92, "LAK, whole hole": 532.79}, "mean_energy_eV": {"r²SCAN, whole hole": 538.51, "r²SCAN, half a hole": 538.92, "LAK, whole hole": 538.47}}, "absorption_with_the_defect": {"cross-section_in_Mb_at_every_0.5_eV_from_528_eV": {"r²SCAN, whole hole": "0.00 0.00 0.00 0.00 0.00 0.00 0.01 0.05 0.14 0.31 0.43 0.47 0.54 0.70 0.91 1.04 1.17 1.20 1.13 1.17 1.06 0.85 0.70 0.58 0.49 0.47 0.46 0.43 0.41 0.40 0.40 0.36 0.32 0.29 0.26 0.26 0.27 0.31 0.33 0.33 0.36", "r²SCAN, half a hole": "0.00 0.00 0.00 0.00 0.00 0.02 0.05 0.10 0.20 0.34 0.45 0.45 0.44 0.60 0.81 0.96 1.09 1.11 1.25 1.47 1.42 1.22 0.98 0.78 0.69 0.66 0.62 0.59 0.57 0.55 0.50 0.45 0.38 0.32 0.29 0.30 0.34 0.37 0.37 0.39 0.44", "LAK, whole hole": "0.00 0.00 0.00 0.00 0.00 0.00 0.01 0.05 0.16 0.32 0.42 0.46 0.54 0.69 0.88 1.04 1.21 1.17 1.07 1.11 1.00 0.81 0.67 0.56 0.48 0.46 0.44 0.41 0.40 0.39 0.38 0.35 0.31 0.28 0.25 0.25 0.27 0.30 0.32 0.31 0.34"}, "peaks_in_eV_(and_Mb)": {"r²SCAN, whole hole": "536.3 (1.22)", "r²SCAN, half a hole": "537.6 (1.48)", "LAK, whole hole": "536.2 (1.23), 537.5 (1.11)"}, "edge_eV": {"r²SCAN, whole hole": 532.33, "r²SCAN, half a hole": 532.19, "LAK, whole hole": 532.29}, "mean_energy_eV": {"r²SCAN, whole hole": 538.64, "r²SCAN, half a hole": 538.95, "LAK, whole hole": 538.6}}, "change_from_the_perfect_film_eV": {"edge": {"r²SCAN, whole hole": -0.49, "r²SCAN, half a hole": -0.73, "LAK, whole hole": -0.5}, "mean energy": {"r²SCAN, whole hole": 0.12, "r²SCAN, half a hole": 0.03, "LAK, whole hole": 0.12}}, "run_times": ["r²SCAN ground state, with core levels and field gradients, in VASP, 2 runs (161 to 162 atoms): 534 to 548 s each on 16 vCPUs (AMD EPYC).", "r²SCAN single point with a core hole, and its absorption at that density, in VASP, 2 runs (161 to 162 atoms): 1,524 to 1,693 s each on 16 vCPUs (AMD EPYC).", "r²SCAN single point with half a core hole, and its absorption at that density, in VASP, 2 runs (161 to 162 atoms): 1,501 to 2,077 s each on 16 vCPUs (AMD EPYC).", "LAK single point with a core hole, and its absorption at that density, in VASP, 2 runs (161 to 162 atoms): 1,727 to 3,035 s each on 16 vCPUs (AMD EPYC).", "LAK ground state, with core levels and field gradients, in VASP, 2 runs (161 to 162 atoms): 657 to 721 s each on 16 vCPUs (Intel Xeon)."]}